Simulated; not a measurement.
{"formula": "RbZn(HSeO3)2Cl", "space_group": "P2/c", "property": "lattice thermal conductivity", "of": {"temperature_K": 300}, "method": {"name": "the phonons' Boltzmann equation with three-phonon, four-phonon and isotope scattering, and wave-like tunnelling between branches, on forces from r²SCAN", "program": "The DFT code, and phono3py 4.13, with our own scripts for the force constants, the four-phonon rates and the isotopes' scattering", "known_error": "In our test of r²SCAN near 300 K on 44 crystals that are bonded in three dimensions, it lay typically 13% above single crystals' measured values and 50% above polycrystals', and one in ten was off by a factor of 2. None of those was a metal or a magnet, or held hydrogen. Our first tests had four-phonon rates from the quartic constants alone. With this record's method, on r²SCAN's or r²SCAN+rVV10's forces from the DFT code, 68 crystals' conductivities near 300 K lay a median of 12% above their measured values, and missed them by a factor of 1.3 on average. Most of those have no molecular ion."}, "notes": ["The conductivity is a mean over directions, for the perfect lattice as it is at 0 K, whether or not that survives to this temperature.", "The force constants were fitted to the forces in 70 randomly displaced supercells, with Born charges found by perturbation theory with r²SCAN.", "The strongest bonds set the cubic forces' share, which says little of a loosely held atom.", "The carriers' medians are weighted by the heat that each mode carries, and that of the free path needn't be the product of the other two. These medians follow whichever modes still carry the heat, so more scattering can raise them.", "The carriers' speed along a direction is only its part that way, and the figures that name no direction are of the mean.", "Branches are counted from the lowest at each wavevector.", "The phonons' mesh has 245 wavevectors, and a listed mode's share of the heat is that of all its equivalent wavevectors together. The modes nearest Γ also stand for the longer waves that the mesh misses, so their shares, and those of the lowest frequencies, depend on the mesh.", "Tunnelling between branches is in the conductivity, and is left out of the shares of the heat and of the medians.", "Hydrogen's zero-point motion is large, and its effect on the force constants is left out. In our test, r²SCAN gave LiH 1.5 times its measured conductivity, and NaH 3 times a pressed pellet's.", "An element's sites are numbered in the order in which the structure lists them.", "Wavevectors q are in the reciprocal axes of the conventional cell.", "The remaining notes are on the crystal's structure and ground state.", "The gap in r²SCAN is typically 20 to 30% too narrow, by our tests."], "values": {"conductivity_W_per_m_K": 1.2, "conductivity_by_axis_W_per_m_K": {"a": 1.4, "b": 0.61, "c": 1.7}, "principal_conductivities_W_per_m_K": [0.61, 1.3, 1.7], "isotopically_pure_conductivity_W_per_m_K": 1.2, "conductivity_in_100_nm_grains_W_per_m_K": 1.0, "conductivity_by_axis_within_one_100_nm_grain_W_per_m_K": {"a": 1.2, "b": 0.54, "c": 1.4}, "frequency_below_which_heat_is_carried_in_100_nm_grains_cm-1": {"50%": 40, "90%": 196}, "percent_of_heat_by_the_lowest_three_branches_in_100_nm_grains": 59, "lattice_thermal_diffusivity_mm2_per_s": 0.65, "isochoric_heat_capacity_MJ_per_m3_K": 1.85, "heat_carriers": {"median_free_path_nm": 11, "median_speed_km_per_s": 1.7, "median_lifetime_ps": 6.0, "percent_of_heat_capacity_that_carries_half_the_heat": 0.99}, "heat_carriers_along_the_best_direction": {"median_speed_km_per_s": 1.4, "median_lifetime_ps": 5.6, "percent_of_heat_capacity_that_carries_half_the_heat": 0.72}, "heat_carriers_along_the_worst_direction": {"median_speed_km_per_s": 1.1, "median_lifetime_ps": 8.7, "percent_of_heat_capacity_that_carries_half_the_heat": 0.28}, "frequency_below_which_heat_is_carried_cm-1": {"50%": 37, "90%": 161}, "percent_of_heat_by_frequency_cm-1": {"0 to 50": 68, "50 to 100": 16, "100 to 150": 5, "150 to 200": 3, "200 to 250": 3, "250 to 300": 1, "over 300": 4}, "percent_of_heat_by_branch": {"1": 17, "2": 22, "3": 26, "4": 5, "5": 4, "6": 2, "7 to 78": 24}, "modes_that_carry_the_most_heat": [{"branch": 3, "at": "q = (0, 0, 1/5)", "equivalent_wavevectors": 2, "frequency_cm-1": 31, "speed_km_per_s": 4.6, "lifetime_ps": 18, "percent_of_heat": 5.1}, {"branch": 3, "at": "q = (1/7, 0, 0)", "equivalent_wavevectors": 2, "frequency_cm-1": 27, "speed_km_per_s": 3.4, "lifetime_ps": 21, "percent_of_heat": 3.8}, {"branch": 3, "at": "q = (0, 1/7, 1/5)", "equivalent_wavevectors": 4, "frequency_cm-1": 37, "speed_km_per_s": 3.7, "lifetime_ps": 6.8, "percent_of_heat": 2.5}, {"branch": 1, "at": "q = (0, 0, 1/5)", "equivalent_wavevectors": 2, "frequency_cm-1": 13, "speed_km_per_s": 2.1, "lifetime_ps": 42, "percent_of_heat": 2.4}, {"branch": 2, "at": "q = (1/7, 0, −1/5)", "equivalent_wavevectors": 2, "frequency_cm-1": 20, "speed_km_per_s": 2.3, "lifetime_ps": 30, "percent_of_heat": 2.4}, {"branch": 3, "at": "q = (1/7, 1/7, −1/5)", "equivalent_wavevectors": 4, "frequency_cm-1": 40, "speed_km_per_s": 3.7, "lifetime_ps": 5.8, "percent_of_heat": 2.1}, {"branch": 3, "at": "q = (1/7, 0, −1/5)", "equivalent_wavevectors": 2, "frequency_cm-1": 35, "speed_km_per_s": 4.1, "lifetime_ps": 7.8, "percent_of_heat": 2.0}, {"branch": 3, "at": "q = (0, 1/7, 0)", "equivalent_wavevectors": 2, "frequency_cm-1": 21, "speed_km_per_s": 2.6, "lifetime_ps": 16, "percent_of_heat": 1.8}], "heat_capacity_weighted_anharmonic_linewidth_percent_of_frequency": 3.8, "cubic_forces_at_classical_thermal_displacements_percent_of_harmonic": 17, "four_phonon_percent_of_heat_carrying_phonons_scattering": 9, "tunnelling_percent_of_conductivity": 21}, "structure": {"cell": {"a": 6.426, "b": 6.157, "c": 10.733, "beta": 103.28}, "sites": [["Rb", "2e", 0, 0.1628, 0.25], ["Zn", "2f", 0.5, 0.5605, 0.25], ["H", "4g", 0.0687, 0.341, 0.589], ["Se", "4g", 0.2954, 0.311, 0.9886], ["Cl", "2f", 0.5, 0.9338, 0.25], ["O", "4g", 0.0326, 0.2155, 0.926], ["O", "4g", 0.2463, 0.4523, 0.1157], ["O", "4g", 0.3135, 0.491, 0.3835]], "relaxed_in": "r²SCAN", "starting_structure": "a measured one from the Crystallography Open Database"}, "ground_state": {"method": "r²SCAN", "program": "dft", "energy_above_hull_meV_per_atom": 0, "magnetic_order": "none"}, "notes_on_the_results": {"notes": ["The isotopes' scattering is by Tamura's formula, with each atom's density of modes from our own sum over 12,820 wavevectors, in place of phono3py's widths.", "The four-phonon rates are our own sum of the golden rule. Beside the quartic constants, their amplitude has the cubic ones in second order, which cancel much of the quartic term where stiff bonds swing.", "Resonances, which the three-phonon rates already count, are subtracted from the four-phonon ones, and a rate that then falls below zero is set to zero.", "The direction of the lowest principal value lies along b.", "The conductivity would be 9% higher without four-phonon scattering, and unchanged in the relaxation-time approximation.", "Our own correction for the longest sound waves, which phono3py's mesh samples poorly, gives 12% of the conductivity.", "The grains' walls are taken to scatter every phonon. The conductivity in grains includes 0.25 W/(m K) of tunnelling, which was calculated again with the walls' scattering added to the modes' widths. The values by axis within one grain include tunnelling.", "Tunnelling isn't calculated again for the mean values without four-phonon scattering and with one isotope of each element, but is held at 0.25 W/(m K).", "By the fitted force constants, the lowest optical mode at Γ is 58 cm⁻¹, moving the atoms mostly along a, with 63% of its kinetic energy on Se and 34% on O (18% on O1); and the lowest mode of the waves that double the cell, at q = (0, 1/2, 0), is 26 cm⁻¹, moving the atoms mostly along a, with 46% of its kinetic energy on Se, 25% on O, 15% on Zn and 11% on Rb. Under 40 cm⁻¹ the fit can be off by tens of cm⁻¹, and can hide a weak instability. A mode can be low because its atoms are heavy, so these shares needn't show which atom is held most loosely.", "A separate calculation of its harmonic spectrum, by frozen waves, found no imaginary mode at its own wavevectors."]}, "run_times": {"this_property": ["Drawing of randomly displaced supercells: 2 s on 4 vCPUs (AMD EPYC).", "r²SCAN single point, 72 runs: from 8 s (104 atoms, 2 k-points) to 31 s (130 atoms, 6 k-points) on 16 vCPUs (AMD EPYC), summing to 18 min.", "r²SCAN single point, 2 runs (78 atoms, 2 k-points): 19 to 20 s each on 4 vCPUs (AMD EPYC).", "r²SCAN DFPT permittivity and Born charges with their ground state (26 atoms, 24 k-points, further k-points of its own for the field's response): 22 s on 16 vCPUs (AMD EPYC).", "phono3py and our own script, phonon Boltzmann transport with three-phonon scattering and randomly sampled four-phonon processes, after a fit of force constants to given forces (26 atoms, 245 three-phonon q-points): 29 min on 16 vCPUs (Intel Xeon).", "Together these used 13 vCPU-hours."]}}